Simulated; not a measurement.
{"formula": "URh2Ge2", "space_group": "P4/nmm", "property": "orbital make-up of the electronic states", "method": {"name": "r²SCAN, with Löwdin's projections of the states", "program": "our DFT code", "known_error": "In our tests on 61 crystals, our DFT code and VASP agreed within 0.05 eV on a centre and 1 point on a share nine times in ten, but another choice of orbitals often changes a share by 10 to 60% of itself, and typically moves a centre by 0.1 eV, or by 0.3 for an early metal's d and 0.7 for a metal's p."}, "notes": ["Our DFT code projects the states on free atoms' orbitals, made orthogonal by Löwdin's method, and our own script averages over energy, so counts and shares are approximate.", "A shell's centre is the mean energy of the middle 80% of its filled states, over all its element's atoms, and its marks are the means around their 10% and 90% points. Its count includes its share of the bonds, so a formally empty shell has one too.", "Energies are from the Fermi level, and states are counted down to −12 eV, or −17 for U 6d, Ge 4s and Ge 4p. A shell may have gaps between its marks, so its centre is a mean and needn't be a level. Weight in a distant band can pull a mark far out, and the centre too.", "In reality the 5f states of U are much changed by spin–orbit coupling and by correlation, which are left out, so their figures are only a rough guide.", "Densities of states are of both spins, and are converged to about 5%, except beside narrow peaks and in dips. Those at the Fermi level are averaged over about 0.1 eV, so beside a steep edge they take in its tail.", "The rest of the states lies in shells that aren't named, such as most elements' outer s, or in no orbital, as between the atoms. Most metals' empty p shells aren't projected on, so their neighbours' counts and shares take in part of that weight.", "The d shell of U is wide enough to take in part of the neighbours' states, so its weight in the filled states and at the Fermi level can be too high.", "The remaining notes are on the crystal's structure and ground state.", "A real form can lie above another if it is made at high pressure or temperature. DFT can also misrank two forms, as r²SCAN puts rutile above anatase, and hcp Co above bcc.", "A partly filled 5f shell has several states in r²SCAN, and a calculation can end in one that is up to 0.1 eV per atom above the lowest, with another gap and another ranking of the magnetic orders. In our tests, r²SCAN's volumes for metals with moments on uranium ran from 4% too small to 7% too large.", "DFT can miss strong correlation in the 5f bands of uranium, so the real states at the Fermi level may be quite different.", "r²SCAN can give a metal moments that are too large, or that the real one lacks, and can choose the wrong order."], "caution": "The crystal's structure or ground state is in some doubt; see the notes after the results.", "structure": {"origin_choice": 2, "cell": {"a": 4.248, "c": 9.878}, "sites": [["U", "2c", 0.25, 0.25, 0.2581], ["Rh", "2a", 0.75, 0.25, 0], ["Rh", "2c", 0.25, 0.25, 0.6266], ["Ge", "2b", 0.75, 0.25, 0.5], ["Ge", "2c", 0.25, 0.25, 0.8696]], "relaxed_in": "r²SCAN", "starting_structure": "a calculated one from the Materials Project"}, "values": {"filled_shells": {"U 6d": {"electrons_per_atom": 2.5, "centre_eV": -3.12, "lower_mark_eV": -8.7, "upper_mark_eV": -0.5}, "U 5f": {"electrons_per_atom": 3.0, "centre_eV": -0.66, "lower_mark_eV": -2.3, "upper_mark_eV": -0.2}, "Rh 4d": {"electrons_per_atom": 8.3, "centre_eV": -3.06, "lower_mark_eV": -5.1, "upper_mark_eV": -1.4}, "Ge 4s": {"electrons_per_atom": 1.3, "centre_eV": -9.4, "lower_mark_eV": -10.7, "upper_mark_eV": -4.7}, "Ge 4p": {"electrons_per_atom": 2.6, "centre_eV": -3.68, "lower_mark_eV": -5.9, "upper_mark_eV": -0.8}}, "states_at_the_fermi_level_per_eV_per_atom": 0.68, "mean_states_per_eV_per_atom_in_ranges_from_the_fermi_level": {"−1.5 to 0 eV": 0.87, "−0.3 to 0 eV": 0.77, "0 to 0.3 eV": 0.68, "0 to 1.5 eV": 0.92}, "shares_at_the_fermi_level_percent": {"U 5f": 38, "Rh 4d": 23, "U 6d": 17, "Ge 4p": 16, "Ge 4s": 2, "the rest": 4}, "states_at_the_fermi_level_per_eV_per_atom_of_its_element": {"U 6d": 0.58, "U 5f": 1.28, "Rh 4d": 0.39, "Ge 4s": 0.035, "Ge 4p": 0.27}}, "ground_state": {"method": "r²SCAN", "program": "our DFT code", "energy_above_hull_meV_per_atom": 7, "magnetic_order": "antiferromagnetic"}, "notes_on_the_results": {"notes": ["Within 1.5 eV of the Fermi level the density of states, per eV and atom and averaged over about 0.1 eV, is highest (1.47) at +1.05 eV. Within 1.5 eV of the Fermi level it is lowest (0.60) at +0.75 eV.", "The remaining notes are on the crystal's structure and ground state.", "The crystal lies 7 meV per atom above another structure of this formula, one from the Materials Project in space group I4/mmm.", "The ground state's moments on uranium are the spins alone, without the orbital moments that spin–orbit coupling brings. The real moments on uranium, and their order, may be quite different, and in many such metals they vanish."]}, "run_times": {"this_property": ["Our DFT code, r²SCAN single point with density of states (20 atoms, 243 k-points, 1,024-point k-mesh for the density of states, spin-polarised): 92 s on 16 vCPUs (AMD EPYC)."]}}